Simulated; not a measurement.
{"formula": "WSe2", "space_group": "P-6m2", "property": "band gap under pressure", "method": {"name": "r²SCAN+rVV10, from cells of slightly less and more volume with the shape and atoms relaxed, at 0 K", "program": "dft", "known_error": "In our tests of r²SCAN on nine mostly stiff crystals without moments, the gap's dE/d ln V was on average 1.0 eV from the measured one and its dE/dP 7 meV per GPa, though a soft crystal's error per GPa can be many times that."}, "notes": ["Its molecules, chains or layers are only weakly bound to one another, so the modulus, and any slope per GPa, is rough.", "The slopes leave out spin–orbit coupling, which can change them.", "The remaining notes are on the crystal's structure and ground state.", "The gap in r²SCAN+rVV10 is typically 20 to 30% too narrow, by our tests.", "With spin–orbit coupling a gap in r²SCAN+rVV10 is usually too narrow, so it needn't be nearer the real one than the gap without."], "caution": "Some of these results are doubtful; see the notes after them.", "values": {"gap_slope_with_pressure_meV_per_GPa": -112, "gap_slope_with_log_volume_eV": 3.23, "least_direct_gap_slope_with_log_volume_eV": -1.03, "hydrostatic_bulk_modulus_GPa": 28.9}, "measured": ["Measured on WSe2 (P63/mmc): bulk modulus 72 GPa."], "structure": {"cell": {"a": 3.297, "c": 7.185}, "sites": [["W", "1a", 0, 0, 0], ["Se", "2h", "1/3", "2/3", 0.2319]], "relaxed_in": "r²SCAN+rVV10", "starting_structure": "a calculated one from the Alexandria database"}, "ground_state": {"method": "r²SCAN+rVV10", "program": "dft", "energy_above_hull_meV_per_atom": 27, "band_gap_eV": 1.46, "band_gap_with_spin_orbit_eV": 1.16, "magnetic_order": "none"}, "notes_on_the_results": {"notes": ["With 2% less and more volume (steps of 0.02 in ln V), and the shape and atoms relaxed, the pressure changes by +0.66 and −0.49 GPa, which is a bulk modulus of 28.9 GPa. Each 1% of volume changes a by 0.11% and c by 0.78%.", "The r²SCAN+rVV10 gap changes by −68 meV when squeezed and by +61 meV when stretched, so dE/d ln V is 3.23 eV and dE/dP is −112.0 meV per GPa.", "The least direct gap changes by +20 meV when squeezed and by −21 meV when stretched, so its dE/d ln V is −1.03 eV and its dE/dP is 35.8 meV per GPa.", "In this method a strain lowers the structure's energy, so it is mechanically unstable, and these results are for it with its symmetry kept.", "The remaining notes are on the crystal's structure and ground state.", "The crystal lies 27 meV per atom above another structure of this formula, a measured one (COD 9012193) in space group P6_3/mmc."]}, "run_times": {"this_property": ["r²SCAN+rVV10 relaxation in a fixed cell, 7 runs (3 atoms, 726 k-points): from 9 s (1 step) to 13 s (3 steps) on 4 vCPUs (AMD EPYC), summing to 72 s.", "r²SCAN+rVV10 single point with band energies, 3 runs (3 atoms, 196 k-points, bands at 47 k-points): 6 to 7 s each on 4 vCPUs (AMD EPYC), summing to 20 s.", "Together these used 6.1 vCPU-minutes."]}}